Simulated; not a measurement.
{"material": "amorphous Al₀.₅Si₀.₅O₁.₅N₀.₁₇ on 4H-SiC", "family": "amorphous insulators on GaN and silicon carbide", "design": {"channel": "4H-SiC", "host": "Al", "guest": "Si", "share": 0.5, "nitrogen": 0.1}, "what": "one periodic stack of amorphous Al₀.₅Si₀.₅O₁.₅N₀.₁₇ and 4H-SiC(0001), with two interfaces", "formula": "Al21C120H24N7O75Si141", "method": "Quenched from the melt with the learned potential PET-MAD, and partly relaxed in r²SCAN with the channel's inner planes held. The barriers use this stack's line-up, HSE06 edges for the channel, and dielectric-dependent PBE0 edges for the vibrating glass. The channel is two mirrored halves, whose backs are capped with hydrogen and face each other across a gap.", "check_against_measurements": {"summary": "Barriers for holes were compared with 18 photoemission values from three groups, mostly of simple oxides on GaN. A change of insulator within one group's values was 0.63 eV off, against 1.03 eV for predicting no change, but among the metal oxides alone it was hardly better than predicting no change. Barriers for electrons failed the same check (1.6 eV off, no better than no change), and oxynitrides, the interface's own dipole and the other properties are unchecked.", "properties": {"barrier for holes": {"bar": "missed, with an error in a change of 0.63 eV, where 0.5 was allowed and predicting no change gives 1.03", "least_change_taken_as_resolved": "0.65 eV"}}, "failed": {"barrier for electrons": "an error in a change of 1.63 eV, against a bar of 0.50 and 1.60 for predicting no change"}}, "known_limit": "Against 12 measured cases on GaN and SiC, ten of this method's conduction edges were within about 0.8 eV, as often high as low. MgO's was about 3 eV too low, and that of an oxide of Al and Ti 1.5 eV too high. So a change in the barrier for electrons between insulators was no better than predicting none.", "caveats": ["By our own rule, a cell is partly crystallised if its cations' strongest Bragg peak is over half a perfect crystal's. Glassy ones have 0.15 to 0.4 of it, and some lie between.", "The hybrid's gaps of these glasses can miss those of real films by about 2 eV either way. Silica's is 9.9 eV against a measured 8.9 (Afanas'ev and Stesmans, 2000), and MgO's barriers on GaN are 2.3 eV for holes and 0.1 for electrons, against a measured 1.2 and 2.8 (Supardan and colleagues, 2019)."], "against_photoemission": "This very pair wasn't compared. In the check's Al₂O₃ on 4H-SiC, the insulator's conduction edge over the channel's valence edge is 0.82 eV below one group's measured value, and the barrier for holes is 0.71 eV above one group's measured value. In the check's Al₂Hf₂O₇ on 4H-SiC, the insulator's conduction edge over the channel's valence edge is 0.24 eV below one group's measured value, and the barrier for holes is 1.01 eV above one group's measured value. In the check's SiO₂ on 4H-SiC, the insulator's conduction edge over the channel's valence edge is 0.13 eV above one group's measured value, and the barrier for holes is 0.88 eV above one group's measured value. Nitrogen moves the valence edge, and this design may miss by another amount.", "quench_ps": 13.8, "partly_crystallised": false, "strongest_bragg_peak_of_the_cations": 0.206, "barriers_ev": {"electrons": 1.301, "holes": 3.054}, "r2scan_gap_at_one_k_point_ev": 2.412, "largest_force_left_ev_angstrom": 0.07, "structure_from_learned_potential": {"lattice_angstrom": [[9.228, 5.328, 0.0], [-9.228, 5.328, 0.0], [0.0, 0.0, 45.83]], "sites_fractional": [["Si", 0.9989, 0.5013, 0.5994], ["Si", 0.1697, 0.8441, 0.6005], ["Si", 0.0049, 0.0047, 0.5956], ["Si", 0.1729, 0.3392, 0.5971], ["Si", 0.3343, 0.6698, 0.5998], ["Si", 0.3401, 0.1775, 0.5971], ["Si", 0.5045, 0.504, 0.5961], ["Si", 0.662, 0.8324, 0.5985], ["Si", 0.5015, 0.0093, 0.6013], ["Si", 0.6715, 0.34, 0.5968], ["Si", 0.8332, 0.6759, 0.5985], ["Si", 0.8404, 0.1642, 0.5984], ["C", 0.1668, 0.6714, 0.5868], ["C", 0.3374, 0.0064, 0.5851], ["C", 0.1707, 0.1719, 0.5831], ["C", 0.3375, 0.5057, 0.5841], ["C", 0.4995, 0.8405, 0.5858], ["C", 0.5052, 0.3384, 0.5823], ["C", 0.6667, 0.6714, 0.5833], ["C", 0.8327, 0.9977, 0.5844], ["C", 0.6725, 0.1695, 0.5864], ["C", 0.8369, 0.5076, 0.5849], ["C", 0.0033, 0.8375, 0.5841], ["C", 0.0013, 0.335, 0.5842], ["Si", 0.1666, 0.6677, 0.5443], ["Si", 0.3342, 0.0005, 0.5437], ["Si", 0.1676, 0.1676, 0.5425], ["Si", 0.334, 0.5012, 0.543], ["Si", 0.4994, 0.8349, 0.544], ["Si", 0.5006, 0.334, 0.5422], ["Si", 0.6666, 0.6675, 0.5427], ["Si", 0.8328, 0.9993, 0.543], ["Si", 0.6674, 0.1665, 0.5438], ["Si", 0.8342, 0.5017, 0.5434], ["Si", 0.0009, 0.8336, 0.5431], ["Si", 0.9998, 0.3335, 0.5432], ["C", 0.1667, 0.5, 0.5294], ["C", 0.3333, 0.8333, 0.5294], ["C", 0.1667, 1.0, 0.5294], ["C", 0.3333, 0.3333, 0.5294], ["C", 0.5, 0.6667, 0.5294], ["C", 0.5, 0.1667, 0.5294], ["C", 0.6667, 0.5, 0.5294], ["C", 0.8333, 0.8333, 0.5294], ["C", 0.6667, 1.0, 0.5294], ["C", 0.8333, 0.3333, 0.5294], ["C", 0.0, 0.6667, 0.5294], ["C", 0.0, 0.1667, 0.5294], ["Si", 0.1667, 0.5, 0.4881], ["Si", 0.3333, 0.8333, 0.4881], ["Si", 0.1667, 1.0, 0.4881], ["Si", 0.3333, 0.3333, 0.4881], ["Si", 0.5, 0.6667, 0.4881], ["Si", 0.5, 0.1667, 0.4881], ["Si", 0.6667, 0.5, 0.4881], ["Si", 0.8333, 0.8333, 0.4881], ["Si", 0.6667, 1.0, 0.4881], ["Si", 0.8333, 0.3333, 0.4881], ["Si", 0.0, 0.6667, 0.4881], ["Si", 0.0, 0.1667, 0.4881], ["C", 0.1667, 0.6667, 0.4743], ["C", 0.3333, 0.0, 0.4743], ["C", 0.1667, 0.1667, 0.4743], ["C", 0.3333, 0.5, 0.4743], ["C", 0.5, 0.8333, 0.4743], ["C", 0.5, 0.3333, 0.4743], ["C", 0.6667, 0.6667, 0.4743], ["C", 0.8333, 0.0, 0.4743], ["C", 0.6667, 0.1667, 0.4743], ["C", 0.8333, 0.5, 0.4743], ["C", 0.0, 0.8333, 0.4743], ["C", 0.0, 0.3333, 0.4743], ["Si", 0.1667, 0.6667, 0.4331], ["Si", 0.3333, 0.0, 0.4331], ["Si", 0.1667, 0.1667, 0.4331], ["Si", 0.3333, 0.5, 0.4331], ["Si", 0.5, 0.8333, 0.4331], ["Si", 0.5, 0.3333, 0.4331], ["Si", 0.6667, 0.6667, 0.4331], ["Si", 0.8333, 0.0, 0.4331], ["Si", 0.6667, 0.1667, 0.4331], ["Si", 0.8333, 0.5, 0.4331], ["Si", 0.0, 0.8333, 0.4331], ["Si", 0.0, 0.3333, 0.4331], ["C", 1.0, 0.5, 0.4195], ["C", 0.1667, 0.8333, 0.4195], ["C", 0.0, 0.0, 0.4195], ["C", 0.1667, 0.3333, 0.4195], ["C", 0.3333, 0.6667, 0.4195], ["C", 0.3333, 0.1667, 0.4195], ["C", 0.5, 0.5, 0.4195], ["C", 0.6667, 0.8333, 0.4195], ["C", 0.5, 1.0, 0.4195], ["C", 0.6667, 0.3333, 0.4195], ["C", 0.8333, 0.6667, 0.4195], ["C", 0.8333, 0.1667, 0.4195], ["Si", 1.0, 0.5, 0.3782], ["Si", 0.1667, 0.8333, 0.3782], ["Si", 0.0, 0.0, 0.3782], ["Si", 0.1667, 0.3333, 0.3782], ["Si", 0.3333, 0.6667, 0.3782], ["Si", 0.3333, 0.1667, 0.3782], ["Si", 0.5, 0.5, 0.3782], ["Si", 0.6667, 0.8333, 0.3782], ["Si", 0.5, 1.0, 0.3782], ["Si", 0.6667, 0.3333, 0.3782], ["Si", 0.8333, 0.6667, 0.3782], ["Si", 0.8333, 0.1667, 0.3782], ["C", 0.1667, 0.6667, 0.3644], ["C", 0.3333, 0.0, 0.3644], ["C", 0.1667, 0.1667, 0.3644], ["C", 0.3333, 0.5, 0.3644], ["C", 0.5, 0.8333, 0.3644], ["C", 0.5, 0.3333, 0.3644], ["C", 0.6667, 0.6667, 0.3644], ["C", 0.8333, 0.0, 0.3644], ["C", 0.6667, 0.1667, 0.3644], ["C", 0.8333, 0.5, 0.3644], ["C", 0.0, 0.8333, 0.3644], ["C", 0.0, 0.3333, 0.3644], ["H", 0.1667, 0.6667, 0.3411], ["H", 0.3333, 0.0, 0.3411], ["H", 0.1667, 0.1667, 0.3411], ["H", 0.3333, 0.5, 0.3411], ["H", 0.5, 0.8333, 0.3411], ["H", 0.5, 0.3333, 0.3411], ["H", 0.6667, 0.6667, 0.3411], ["H", 0.8333, 0.0, 0.3411], ["H", 0.6667, 0.1667, 0.3411], ["H", 0.8333, 0.5, 0.3411], ["H", 0.0, 0.8333, 0.3411], ["H", 0.0, 0.3333, 0.3411], ["Si", 0.0004, 0.5036, 0.0009], ["Si", 0.1628, 0.8305, 0.0034], ["Si", 0.9993, 0.0045, 0.0011], ["Si", 0.1661, 0.3374, 0.9991], ["Si", 0.3263, 0.6669, 0.0005], ["Si", 0.3252, 0.1615, 0.9994], ["Si", 0.4954, 0.5009, 0.9994], ["Si", 0.667, 0.8318, 0.9986], ["Si", 0.4949, 0.999, 0.9997], ["Si", 0.6725, 0.3399, 0.9971], ["Si", 0.833, 0.6648, 0.0013], ["Si", 0.831, 0.1661, 0.0009], ["C", 0.1639, 0.6655, 0.0163], ["C", 0.3309, 0.0004, 0.0142], ["C", 0.1654, 0.1691, 0.0141], ["C", 0.3318, 0.5017, 0.0135], ["C", 0.499, 0.8332, 0.0127], ["C", 0.4975, 0.3317, 0.0107], ["C", 0.6642, 0.6646, 0.0135], ["C", 0.8314, 0.9997, 0.0139], ["C", 0.664, 0.1679, 0.0123], ["C", 0.8338, 0.5006, 0.0146], ["C", 0.9968, 0.8361, 0.014], ["C", 0.9979, 0.334, 0.0132], ["Si", 0.1662, 0.666, 0.0561], ["Si", 0.3335, 0.0005, 0.0553], ["Si", 0.1666, 0.1673, 0.0551], ["Si", 0.3332, 0.5003, 0.0548], ["Si", 0.5, 0.8333, 0.0544], ["Si", 0.4997, 0.333, 0.0539], ["Si", 0.6657, 0.6662, 0.0548], ["Si", 0.8329, 0.9997, 0.0551], ["Si", 0.6662, 0.1673, 0.0543], ["Si", 0.8333, 0.4997, 0.0552], ["Si", 0.9991, 0.8339, 0.0554], ["Si", 0.9998, 0.3335, 0.0548], ["C", 0.1667, 0.5, 0.0686], ["C", 0.3333, 0.8333, 0.0686], ["C", 0.1667, 1.0, 0.0686], ["C", 0.3333, 0.3333, 0.0686], ["C", 0.5, 0.6667, 0.0686], ["C", 0.5, 0.1667, 0.0686], ["C", 0.6667, 0.5, 0.0686], ["C", 0.8333, 0.8333, 0.0686], ["C", 0.6667, 1.0, 0.0686], ["C", 0.8333, 0.3333, 0.0686], ["C", 0.0, 0.6667, 0.0686], ["C", 0.0, 0.1667, 0.0686], ["Si", 0.1667, 0.5, 0.1099], ["Si", 0.3333, 0.8333, 0.1099], ["Si", 0.1667, 1.0, 0.1099], ["Si", 0.3333, 0.3333, 0.1099], ["Si", 0.5, 0.6667, 0.1099], ["Si", 0.5, 0.1667, 0.1099], ["Si", 0.6667, 0.5, 0.1099], ["Si", 0.8333, 0.8333, 0.1099], ["Si", 0.6667, 1.0, 0.1099], ["Si", 0.8333, 0.3333, 0.1099], ["Si", 0.0, 0.6667, 0.1099], ["Si", 0.0, 0.1667, 0.1099], ["C", 0.1667, 0.6667, 0.1236], ["C", 0.3333, 0.0, 0.1236], ["C", 0.1667, 0.1667, 0.1236], ["C", 0.3333, 0.5, 0.1236], ["C", 0.5, 0.8333, 0.1236], ["C", 0.5, 0.3333, 0.1236], ["C", 0.6667, 0.6667, 0.1236], ["C", 0.8333, 0.0, 0.1236], ["C", 0.6667, 0.1667, 0.1236], ["C", 0.8333, 0.5, 0.1236], ["C", 0.0, 0.8333, 0.1236], ["C", 0.0, 0.3333, 0.1236], ["Si", 0.1667, 0.6667, 0.1648], ["Si", 0.3333, 0.0, 0.1648], ["Si", 0.1667, 0.1667, 0.1648], ["Si", 0.3333, 0.5, 0.1648], ["Si", 0.5, 0.8333, 0.1648], ["Si", 0.5, 0.3333, 0.1648], ["Si", 0.6667, 0.6667, 0.1648], ["Si", 0.8333, 0.0, 0.1648], ["Si", 0.6667, 0.1667, 0.1648], ["Si", 0.8333, 0.5, 0.1648], ["Si", 0.0, 0.8333, 0.1648], ["Si", 0.0, 0.3333, 0.1648], ["C", 1.0, 0.5, 0.1784], ["C", 0.1667, 0.8333, 0.1784], ["C", 0.0, 0.0, 0.1784], ["C", 0.1667, 0.3333, 0.1784], ["C", 0.3333, 0.6667, 0.1784], ["C", 0.3333, 0.1667, 0.1784], ["C", 0.5, 0.5, 0.1784], ["C", 0.6667, 0.8333, 0.1784], ["C", 0.5, 1.0, 0.1784], ["C", 0.6667, 0.3333, 0.1784], ["C", 0.8333, 0.6667, 0.1784], ["C", 0.8333, 0.1667, 0.1784], ["Si", 1.0, 0.5, 0.2198], ["Si", 0.1667, 0.8333, 0.2198], ["Si", 0.0, 0.0, 0.2198], ["Si", 0.1667, 0.3333, 0.2198], ["Si", 0.3333, 0.6667, 0.2198], ["Si", 0.3333, 0.1667, 0.2198], ["Si", 0.5, 0.5, 0.2198], ["Si", 0.6667, 0.8333, 0.2198], ["Si", 0.5, 1.0, 0.2198], ["Si", 0.6667, 0.3333, 0.2198], ["Si", 0.8333, 0.6667, 0.2198], ["Si", 0.8333, 0.1667, 0.2198], ["C", 0.1667, 0.6667, 0.2335], ["C", 0.3333, 0.0, 0.2335], ["C", 0.1667, 0.1667, 0.2335], ["C", 0.3333, 0.5, 0.2335], ["C", 0.5, 0.8333, 0.2335], ["C", 0.5, 0.3333, 0.2335], ["C", 0.6667, 0.6667, 0.2335], ["C", 0.8333, 0.0, 0.2335], ["C", 0.6667, 0.1667, 0.2335], ["C", 0.8333, 0.5, 0.2335], ["C", 0.0, 0.8333, 0.2335], ["C", 0.0, 0.3333, 0.2335], ["H", 0.1667, 0.6667, 0.2569], ["H", 0.3333, 0.0, 0.2569], ["H", 0.1667, 0.1667, 0.2569], ["H", 0.3333, 0.5, 0.2569], ["H", 0.5, 0.8333, 0.2569], ["H", 0.5, 0.3333, 0.2569], ["H", 0.6667, 0.6667, 0.2569], ["H", 0.8333, 0.0, 0.2569], ["H", 0.6667, 0.1667, 0.2569], ["H", 0.8333, 0.5, 0.2569], ["H", 0.0, 0.8333, 0.2569], ["H", 0.0, 0.3333, 0.2569], ["O", 0.8721, 0.1558, 0.6352], ["O", 0.2813, 0.1236, 0.7405], ["O", 0.7641, 0.4255, 0.7924], ["Al", 0.48, 0.7448, 0.6604], ["O", 0.107, 0.9306, 0.9201], ["N", 0.2811, 0.8103, 0.9217], ["Si", 0.5134, 0.3472, 0.6449], ["Al", 0.8419, 0.5064, 0.9385], ["O", 0.7976, 0.6559, 0.6879], ["Si", 0.4685, 0.0131, 0.6731], ["Si", 0.9642, 0.0741, 0.66], ["N", 0.6826, 0.8287, 0.9615], ["Al", 0.004, 0.1935, 0.9442], ["Al", 0.7204, 0.3993, 0.7559], ["N", 0.1669, 0.3379, 0.9623], ["O", 0.1622, 0.16, 0.7937], ["O", 0.9878, 0.1261, 0.8669], ["Al", 0.678, 0.6639, 0.9485], ["Si", 0.6841, 0.0975, 0.7841], ["Si", 0.6401, 0.7554, 0.856], ["N", 0.3545, 0.2019, 0.6342], ["O", 0.5385, 0.7836, 0.8339], ["O", 0.7787, 0.2045, 0.81], ["Al", 0.3289, 0.419, 0.938], ["O", 0.1335, 0.8297, 0.871], ["Al", 0.8642, 0.0379, 0.7421], ["O", 0.0138, 0.0284, 0.9636], ["N", 0.0563, 0.1699, 0.7386], ["O", 0.6468, 0.8202, 0.6345], ["Si", 0.1538, 0.0611, 0.9419], ["O", 0.8301, 0.8513, 0.7362], ["Si", 0.199, 0.2177, 0.76], ["O", 0.1482, 0.1821, 0.9191], ["Al", 0.0158, 0.3389, 0.647], ["O", 0.8242, 0.652, 0.9654], ["O", 0.8222, 0.6961, 0.6328], ["O", 0.5809, 0.9608, 0.9172], ["O", 0.343, 0.0586, 0.6824], ["O", 0.3073, 0.5283, 0.9127], ["O", 0.1175, 0.0931, 0.6785], ["O", 0.5202, 0.0036, 0.7936], ["O", 0.2823, 0.7536, 0.8112], ["O", 0.2947, 0.1349, 0.9632], ["O", 0.4167, 0.938, 0.8538], ["O", 0.7296, 0.8992, 0.8751], ["Si", 0.1095, 0.9942, 0.8007], ["Si", 0.3886, 0.7846, 0.8411], ["Al", 0.1113, 0.6168, 0.8289], ["O", 0.0074, 0.2374, 0.6787], ["O", 0.7836, 0.7161, 0.7895], ["O", 0.2606, 0.3728, 0.8657], ["Si", 0.441, 0.9602, 0.9292], ["O", 0.0114, 0.5291, 0.9647], ["Al", 0.1381, 0.2329, 0.703], ["O", 0.5566, 0.6628, 0.6798], ["O", 0.8361, 0.1517, 0.9647], ["O", 0.8673, 0.0816, 0.9172], ["O", 0.5058, 0.0305, 0.6378], ["O", 0.9834, 0.6801, 0.8231], ["O", 0.6786, 0.2011, 0.7551], ["O", 0.9771, 0.9186, 0.823], ["Al", 0.2145, 0.0407, 0.6535], ["Si", 0.1363, 0.8079, 0.9053], ["O", 0.2862, 0.886, 0.7532], ["O", 0.168, 0.3449, 0.6324], ["Si", 0.7574, 0.3229, 0.8786], ["O", 0.5189, 0.4939, 0.632], ["O", 0.0823, 0.8682, 0.7136], ["O", 0.6553, 0.3433, 0.6323], ["O", 0.7622, 0.0132, 0.7729], ["Al", 0.9104, 0.8272, 0.7032], ["O", 0.2925, 0.6628, 0.9657], ["Si", 0.8735, 0.7404, 0.8197], ["O", 0.578, 0.1383, 0.6976], ["Si", 0.7398, 0.6974, 0.7555], ["O", 0.3284, 0.3415, 0.7065], ["O", 0.1758, 0.879, 0.6354], ["O", 0.5525, 0.3657, 0.7333], ["Si", 0.179, 0.9389, 0.7417], ["N", 0.5962, 0.3282, 0.8776], ["O", 0.7121, 0.5942, 0.9167], ["Al", 0.7102, 0.4852, 0.7041], ["O", 0.0242, 0.4578, 0.8094], ["O", 0.4293, 0.0967, 0.9158], ["O", 0.071, 0.9102, 0.7698], ["O", 0.4487, 0.8619, 0.682], ["O", 0.2934, 0.1332, 0.8725], ["Si", 0.8327, 0.0725, 0.8813], ["O", 0.553, 0.364, 0.68], ["Al", 0.2761, 0.9751, 0.8529], ["Si", 0.8521, 0.3781, 0.8146], ["O", 0.4257, 0.353, 0.9119], ["O", 0.7882, 0.5835, 0.742], ["O", 0.8405, 0.4129, 0.8492], ["O", 0.7897, 0.3758, 0.7167], ["O", 0.0247, 0.6557, 0.9225], ["O", 0.4955, 0.5164, 0.9623], ["O", 0.1529, 0.8133, 0.9686], ["O", 0.3414, 0.6684, 0.6348], ["Al", 0.7145, 0.9888, 0.9415], ["O", 0.7896, 0.1023, 0.716], ["O", 0.7559, 0.1676, 0.8751], ["O", 0.9851, 0.4733, 0.6349], ["O", 0.7033, 0.3666, 0.9626], ["N", 0.2632, 0.6314, 0.8583], ["O", 0.0223, 0.0219, 0.6315], ["Al", 0.3391, 0.9089, 0.7892], ["O", 0.5173, 0.606, 0.8747], ["O", 0.5719, 0.6311, 0.7484], ["O", 0.832, 0.3932, 0.9092], ["O", 0.4861, 0.997, 0.9642], ["O", 0.7463, 0.6964, 0.8448], ["O", 0.2519, 0.9876, 0.814], ["Al", 0.4179, 0.2268, 0.7067], ["Si", 0.3185, 0.5331, 0.8776], ["Al", 0.4448, 0.4623, 0.736], ["O", 0.8539, 0.9173, 0.6764], ["Al", 0.1626, 0.1997, 0.8785], ["O", 0.3192, 0.3833, 0.7633], ["Si", 0.7162, 0.197, 0.7192], ["Al", 0.7162, 0.7226, 0.6592], ["Si", 0.4414, 0.2213, 0.8949], ["Si", 0.1657, 0.688, 0.949], ["Al", 0.5869, 0.4902, 0.8905]]}, "structure_after_r2scan": {"lattice_angstrom": [[9.228, 5.328, 0.0], [-9.228, 5.328, 0.0], [0.0, 0.0, 45.83]], "sites_fractional": [["Si", 0.9987, 0.4988, 0.5994], ["Si", 0.1693, 0.8412, 0.6], ["Si", 0.0045, 0.0026, 0.5954], ["Si", 0.1724, 0.3371, 0.5968], ["Si", 0.3344, 0.6673, 0.5996], ["Si", 0.3391, 0.1747, 0.5969], ["Si", 0.5044, 0.5015, 0.596], ["Si", 0.662, 0.8298, 0.5982], ["Si", 0.5011, 0.0058, 0.6006], ["Si", 0.6712, 0.3374, 0.5967], ["Si", 0.8333, 0.6734, 0.5982], ["Si", 0.8392, 0.1616, 0.5981], ["C", 0.1667, 0.669, 0.5868], ["C", 0.3372, 0.0042, 0.5849], ["C", 0.1701, 0.1699, 0.5831], ["C", 0.3375, 0.5034, 0.5841], ["C", 0.4995, 0.838, 0.5856], ["C", 0.5048, 0.3361, 0.5823], ["C", 0.6665, 0.6689, 0.5832], ["C", 0.8324, 0.9956, 0.5844], ["C", 0.6719, 0.1675, 0.5862], ["C", 0.8367, 0.5052, 0.585], ["C", 0.003, 0.8354, 0.584], ["C", 0.0009, 0.333, 0.5841], ["Si", 0.1664, 0.6673, 0.5443], ["Si", 0.3341, 0.0002, 0.5436], ["Si", 0.1677, 0.1674, 0.5425], ["Si", 0.3342, 0.5008, 0.543], ["Si", 0.4994, 0.8343, 0.5438], ["Si", 0.5005, 0.3336, 0.5422], ["Si", 0.6664, 0.667, 0.5427], ["Si", 0.8326, 0.9988, 0.5429], ["Si", 0.6675, 0.1662, 0.5437], ["Si", 0.8342, 0.5013, 0.5435], ["Si", 0.0007, 0.8332, 0.5431], ["Si", 0.9997, 0.3331, 0.5431], ["C", 0.1667, 0.5, 0.5294], ["C", 0.3333, 0.8333, 0.5294], ["C", 0.1667, 1.0, 0.5294], ["C", 0.3333, 0.3333, 0.5294], ["C", 0.5, 0.6667, 0.5294], ["C", 0.5, 0.1667, 0.5294], ["C", 0.6667, 0.5, 0.5294], ["C", 0.8333, 0.8333, 0.5294], ["C", 0.6667, 1.0, 0.5294], ["C", 0.8333, 0.3333, 0.5294], ["C", 0.0, 0.6667, 0.5294], ["C", 0.0, 0.1667, 0.5294], ["Si", 0.1667, 0.5, 0.4881], ["Si", 0.3333, 0.8333, 0.4881], ["Si", 0.1667, 1.0, 0.4881], ["Si", 0.3333, 0.3333, 0.4881], ["Si", 0.5, 0.6667, 0.4881], ["Si", 0.5, 0.1667, 0.4881], ["Si", 0.6667, 0.5, 0.4881], ["Si", 0.8333, 0.8333, 0.4881], ["Si", 0.6667, 1.0, 0.4881], ["Si", 0.8333, 0.3333, 0.4881], ["Si", 0.0, 0.6667, 0.4881], ["Si", 0.0, 0.1667, 0.4881], ["C", 0.1667, 0.6667, 0.4743], ["C", 0.3333, 0.0, 0.4743], ["C", 0.1667, 0.1667, 0.4743], ["C", 0.3333, 0.5, 0.4743], ["C", 0.5, 0.8333, 0.4743], ["C", 0.5, 0.3333, 0.4743], ["C", 0.6667, 0.6667, 0.4743], ["C", 0.8333, 0.0, 0.4743], ["C", 0.6667, 0.1667, 0.4743], ["C", 0.8333, 0.5, 0.4743], ["C", 0.0, 0.8333, 0.4743], ["C", 0.0, 0.3333, 0.4743], ["Si", 0.1667, 0.6667, 0.4331], ["Si", 0.3333, 0.0, 0.4331], ["Si", 0.1667, 0.1667, 0.4331], ["Si", 0.3333, 0.5, 0.4331], ["Si", 0.5, 0.8333, 0.4331], ["Si", 0.5, 0.3333, 0.4331], ["Si", 0.6667, 0.6667, 0.4331], ["Si", 0.8333, 0.0, 0.4331], ["Si", 0.6667, 0.1667, 0.4331], ["Si", 0.8333, 0.5, 0.4331], ["Si", 0.0, 0.8333, 0.4331], ["Si", 0.0, 0.3333, 0.4331], ["C", 1.0, 0.5, 0.4195], ["C", 0.1667, 0.8333, 0.4195], ["C", 0.0, 0.0, 0.4195], ["C", 0.1667, 0.3333, 0.4195], ["C", 0.3333, 0.6667, 0.4195], ["C", 0.3333, 0.1667, 0.4195], ["C", 0.5, 0.5, 0.4195], ["C", 0.6667, 0.8333, 0.4195], ["C", 0.5, 1.0, 0.4195], ["C", 0.6667, 0.3333, 0.4195], ["C", 0.8333, 0.6667, 0.4195], ["C", 0.8333, 0.1667, 0.4195], ["Si", 1.0, 0.5, 0.3782], ["Si", 0.1667, 0.8333, 0.3782], ["Si", 0.0, 0.0, 0.3782], ["Si", 0.1667, 0.3333, 0.3782], ["Si", 0.3333, 0.6667, 0.3782], ["Si", 0.3333, 0.1667, 0.3782], ["Si", 0.5, 0.5, 0.3782], ["Si", 0.6667, 0.8333, 0.3782], ["Si", 0.5, 1.0, 0.3782], ["Si", 0.6667, 0.3333, 0.3782], ["Si", 0.8333, 0.6667, 0.3782], ["Si", 0.8333, 0.1667, 0.3782], ["C", 0.1667, 0.6667, 0.3644], ["C", 0.3333, 0.0, 0.3644], ["C", 0.1667, 0.1667, 0.3644], ["C", 0.3333, 0.5, 0.3644], ["C", 0.5, 0.8333, 0.3644], ["C", 0.5, 0.3333, 0.3644], ["C", 0.6667, 0.6667, 0.3644], ["C", 0.8333, 0.0, 0.3644], ["C", 0.6667, 0.1667, 0.3644], ["C", 0.8333, 0.5, 0.3644], ["C", 0.0, 0.8333, 0.3644], ["C", 0.0, 0.3333, 0.3644], ["H", 0.1667, 0.6667, 0.3411], ["H", 0.3333, 0.0, 0.3411], ["H", 0.1667, 0.1667, 0.3411], ["H", 0.3333, 0.5, 0.3411], ["H", 0.5, 0.8333, 0.3411], ["H", 0.5, 0.3333, 0.3411], ["H", 0.6667, 0.6667, 0.3411], ["H", 0.8333, 0.0, 0.3411], ["H", 0.6667, 0.1667, 0.3411], ["H", 0.8333, 0.5, 0.3411], ["H", 0.0, 0.8333, 0.3411], ["H", 0.0, 0.3333, 0.3411], ["Si", 0.9995, 0.5012, 0.001], ["Si", 0.1624, 0.8284, 0.0033], ["Si", 0.9989, 0.0014, 0.0013], ["Si", 0.1652, 0.3344, 0.9989], ["Si", 0.3256, 0.6646, 0.0006], ["Si", 0.3249, 0.1588, 0.9995], ["Si", 0.4944, 0.4978, 0.9995], ["Si", 0.6662, 0.8287, 0.9984], ["Si", 0.4945, 0.996, 0.9995], ["Si", 0.6718, 0.3375, 0.9968], ["Si", 0.8327, 0.6626, 0.0012], ["Si", 0.8302, 0.1634, 0.0007], ["C", 0.1633, 0.6638, 0.0162], ["C", 0.3308, 0.9981, 0.014], ["C", 0.1651, 0.1668, 0.0141], ["C", 0.3312, 0.4997, 0.0133], ["C", 0.4984, 0.831, 0.0126], ["C", 0.4969, 0.3295, 0.0106], ["C", 0.6635, 0.662, 0.0134], ["C", 0.8309, 0.9974, 0.0138], ["C", 0.6633, 0.1656, 0.012], ["C", 0.833, 0.4985, 0.0145], ["C", 0.9966, 0.8338, 0.014], ["C", 0.997, 0.3318, 0.013], ["Si", 0.166, 0.6657, 0.0561], ["Si", 0.3334, 0.0, 0.0551], ["Si", 0.1666, 0.1669, 0.055], ["Si", 0.333, 0.4999, 0.0547], ["Si", 0.4999, 0.8328, 0.0543], ["Si", 0.4995, 0.3324, 0.0538], ["Si", 0.6655, 0.6657, 0.0547], ["Si", 0.8327, 0.9992, 0.055], ["Si", 0.6661, 0.1669, 0.0542], ["Si", 0.8332, 0.4993, 0.0551], ["Si", 0.999, 0.8335, 0.0554], ["Si", 0.9995, 0.3331, 0.0547], ["C", 0.1667, 0.5, 0.0686], ["C", 0.3333, 0.8333, 0.0686], ["C", 0.1667, 1.0, 0.0686], ["C", 0.3333, 0.3333, 0.0686], ["C", 0.5, 0.6667, 0.0686], ["C", 0.5, 0.1667, 0.0686], ["C", 0.6667, 0.5, 0.0686], ["C", 0.8333, 0.8333, 0.0686], ["C", 0.6667, 1.0, 0.0686], ["C", 0.8333, 0.3333, 0.0686], ["C", 0.0, 0.6667, 0.0686], ["C", 0.0, 0.1667, 0.0686], ["Si", 0.1667, 0.5, 0.1099], ["Si", 0.3333, 0.8333, 0.1099], ["Si", 0.1667, 1.0, 0.1099], ["Si", 0.3333, 0.3333, 0.1099], ["Si", 0.5, 0.6667, 0.1099], ["Si", 0.5, 0.1667, 0.1099], ["Si", 0.6667, 0.5, 0.1099], ["Si", 0.8333, 0.8333, 0.1099], ["Si", 0.6667, 1.0, 0.1099], ["Si", 0.8333, 0.3333, 0.1099], ["Si", 0.0, 0.6667, 0.1099], ["Si", 0.0, 0.1667, 0.1099], ["C", 0.1667, 0.6667, 0.1236], ["C", 0.3333, 0.0, 0.1236], ["C", 0.1667, 0.1667, 0.1236], ["C", 0.3333, 0.5, 0.1236], ["C", 0.5, 0.8333, 0.1236], ["C", 0.5, 0.3333, 0.1236], ["C", 0.6667, 0.6667, 0.1236], ["C", 0.8333, 0.0, 0.1236], ["C", 0.6667, 0.1667, 0.1236], ["C", 0.8333, 0.5, 0.1236], ["C", 0.0, 0.8333, 0.1236], ["C", 0.0, 0.3333, 0.1236], ["Si", 0.1667, 0.6667, 0.1648], ["Si", 0.3333, 0.0, 0.1648], ["Si", 0.1667, 0.1667, 0.1648], ["Si", 0.3333, 0.5, 0.1648], ["Si", 0.5, 0.8333, 0.1648], ["Si", 0.5, 0.3333, 0.1648], ["Si", 0.6667, 0.6667, 0.1648], ["Si", 0.8333, 0.0, 0.1648], ["Si", 0.6667, 0.1667, 0.1648], ["Si", 0.8333, 0.5, 0.1648], ["Si", 0.0, 0.8333, 0.1648], ["Si", 0.0, 0.3333, 0.1648], ["C", 1.0, 0.5, 0.1784], ["C", 0.1667, 0.8333, 0.1784], ["C", 0.0, 0.0, 0.1784], ["C", 0.1667, 0.3333, 0.1784], ["C", 0.3333, 0.6667, 0.1784], ["C", 0.3333, 0.1667, 0.1784], ["C", 0.5, 0.5, 0.1784], ["C", 0.6667, 0.8333, 0.1784], ["C", 0.5, 1.0, 0.1784], ["C", 0.6667, 0.3333, 0.1784], ["C", 0.8333, 0.6667, 0.1784], ["C", 0.8333, 0.1667, 0.1784], ["Si", 1.0, 0.5, 0.2198], ["Si", 0.1667, 0.8333, 0.2198], ["Si", 0.0, 0.0, 0.2198], ["Si", 0.1667, 0.3333, 0.2198], ["Si", 0.3333, 0.6667, 0.2198], ["Si", 0.3333, 0.1667, 0.2198], ["Si", 0.5, 0.5, 0.2198], ["Si", 0.6667, 0.8333, 0.2198], ["Si", 0.5, 1.0, 0.2198], ["Si", 0.6667, 0.3333, 0.2198], ["Si", 0.8333, 0.6667, 0.2198], ["Si", 0.8333, 0.1667, 0.2198], ["C", 0.1667, 0.6667, 0.2335], ["C", 0.3333, 0.0, 0.2335], ["C", 0.1667, 0.1667, 0.2335], ["C", 0.3333, 0.5, 0.2335], ["C", 0.5, 0.8333, 0.2335], ["C", 0.5, 0.3333, 0.2335], ["C", 0.6667, 0.6667, 0.2335], ["C", 0.8333, 0.0, 0.2335], ["C", 0.6667, 0.1667, 0.2335], ["C", 0.8333, 0.5, 0.2335], ["C", 0.0, 0.8333, 0.2335], ["C", 0.0, 0.3333, 0.2335], ["H", 0.1667, 0.6667, 0.2569], ["H", 0.3333, 0.0, 0.2569], ["H", 0.1667, 0.1667, 0.2569], ["H", 0.3333, 0.5, 0.2569], ["H", 0.5, 0.8333, 0.2569], ["H", 0.5, 0.3333, 0.2569], ["H", 0.6667, 0.6667, 0.2569], ["H", 0.8333, 0.0, 0.2569], ["H", 0.6667, 0.1667, 0.2569], ["H", 0.8333, 0.5, 0.2569], ["H", 0.0, 0.8333, 0.2569], ["H", 0.0, 0.3333, 0.2569], ["O", 0.8704, 0.1516, 0.6349], ["O", 0.2789, 0.1099, 0.7404], ["O", 0.7661, 0.4126, 0.7912], ["Al", 0.4801, 0.7387, 0.66], ["O", 0.1084, 0.9268, 0.9197], ["N", 0.2774, 0.8008, 0.9218], ["Si", 0.513, 0.3426, 0.6449], ["Al", 0.836, 0.5025, 0.9376], ["O", 0.7971, 0.6464, 0.6873], ["Si", 0.4678, 0.0049, 0.6723], ["Si", 0.9638, 0.0668, 0.66], ["N", 0.6818, 0.8232, 0.9613], ["Al", 0.0027, 0.1863, 0.9442], ["Al", 0.7185, 0.3848, 0.7551], ["N", 0.165, 0.3314, 0.962], ["O", 0.1601, 0.1445, 0.7935], ["O", 0.987, 0.1153, 0.8667], ["Al", 0.6764, 0.6576, 0.9488], ["Si", 0.6824, 0.0835, 0.7834], ["Si", 0.6405, 0.7435, 0.8559], ["N", 0.354, 0.1979, 0.6342], ["O", 0.5391, 0.7721, 0.8339], ["O", 0.7801, 0.1917, 0.8088], ["Al", 0.327, 0.4099, 0.9382], ["O", 0.1323, 0.8208, 0.8711], ["Al", 0.8625, 0.0241, 0.7416], ["O", 0.0127, 0.0226, 0.9635], ["N", 0.0547, 0.1568, 0.7384], ["O", 0.6458, 0.8146, 0.6343], ["Si", 0.1528, 0.0548, 0.9421], ["O", 0.8307, 0.8382, 0.7358], ["Si", 0.1969, 0.2031, 0.76], ["O", 0.1473, 0.1752, 0.919], ["Al", 0.0141, 0.3326, 0.6467], ["O", 0.8238, 0.6495, 0.9654], ["O", 0.8229, 0.6924, 0.6326], ["O", 0.578, 0.9486, 0.9167], ["O", 0.344, 0.0519, 0.6823], ["O", 0.3092, 0.5194, 0.9124], ["O", 0.1161, 0.0831, 0.6787], ["O", 0.5194, 0.9916, 0.7935], ["O", 0.2826, 0.7412, 0.8111], ["O", 0.2939, 0.1299, 0.9631], ["O", 0.4158, 0.9257, 0.8537], ["O", 0.7309, 0.8874, 0.8751], ["Si", 0.109, 0.9795, 0.8005], ["Si", 0.3887, 0.7727, 0.841], ["Al", 0.1128, 0.6028, 0.8287], ["O", 0.0087, 0.2303, 0.6784], ["O", 0.7859, 0.7022, 0.7892], ["O", 0.2603, 0.361, 0.8656], ["Si", 0.439, 0.9491, 0.9292], ["O", 0.0111, 0.5261, 0.9647], ["Al", 0.1371, 0.2236, 0.703], ["O", 0.5565, 0.6574, 0.6797], ["O", 0.8348, 0.1462, 0.9644], ["O", 0.8661, 0.0728, 0.9171], ["O", 0.5055, 0.0234, 0.6373], ["O", 0.9836, 0.6659, 0.8233], ["O", 0.6753, 0.1856, 0.7542], ["O", 0.9764, 0.9044, 0.8227], ["Al", 0.2151, 0.0354, 0.6532], ["Si", 0.1343, 0.8008, 0.9055], ["O", 0.2866, 0.8732, 0.7529], ["O", 0.167, 0.3408, 0.6321], ["Si", 0.7555, 0.3123, 0.8783], ["O", 0.5209, 0.4907, 0.6321], ["O", 0.0816, 0.8542, 0.7135], ["O", 0.6546, 0.3392, 0.6322], ["O", 0.7573, 0.9962, 0.772], ["Al", 0.9115, 0.8174, 0.7024], ["O", 0.2909, 0.6585, 0.9657], ["Si", 0.8739, 0.7262, 0.8197], ["O", 0.5824, 0.1303, 0.696], ["Si", 0.7412, 0.6848, 0.7553], ["O", 0.3274, 0.3312, 0.7069], ["O", 0.1761, 0.8753, 0.635], ["O", 0.5503, 0.3509, 0.7335], ["Si", 0.1784, 0.9254, 0.7416], ["N", 0.5939, 0.3168, 0.8772], ["O", 0.711, 0.5812, 0.9175], ["Al", 0.7119, 0.476, 0.7035], ["O", 0.0247, 0.4447, 0.8091], ["O", 0.4281, 0.0857, 0.9155], ["O", 0.0705, 0.8949, 0.7697], ["O", 0.4462, 0.8536, 0.6818], ["O", 0.2928, 0.1227, 0.8723], ["Si", 0.8322, 0.0618, 0.8813], ["O", 0.5526, 0.3571, 0.6801], ["Al", 0.2759, 0.9636, 0.8529], ["Si", 0.8521, 0.365, 0.814], ["O", 0.4244, 0.3418, 0.912], ["O", 0.7874, 0.5703, 0.7412], ["O", 0.8361, 0.3974, 0.8484], ["O", 0.7891, 0.3636, 0.7164], ["O", 0.0201, 0.6508, 0.9225], ["O", 0.494, 0.5105, 0.9622], ["O", 0.1519, 0.8104, 0.9684], ["O", 0.3417, 0.6647, 0.6346], ["Al", 0.7123, 0.9827, 0.9415], ["O", 0.7894, 0.0896, 0.7153], ["O", 0.7552, 0.1568, 0.8751], ["O", 0.9846, 0.4681, 0.6348], ["O", 0.7026, 0.3635, 0.9623], ["N", 0.263, 0.6188, 0.8578], ["O", 0.0235, 0.0196, 0.6314], ["Al", 0.3387, 0.8955, 0.7889], ["O", 0.5183, 0.5946, 0.8748], ["O", 0.5726, 0.6177, 0.7486], ["O", 0.8317, 0.3878, 0.9085], ["O", 0.4876, 0.9906, 0.9638], ["O", 0.7453, 0.6835, 0.8444], ["O", 0.2514, 0.974, 0.8139], ["Al", 0.4172, 0.2177, 0.7064], ["Si", 0.318, 0.5214, 0.8774], ["Al", 0.4443, 0.4487, 0.7367], ["O", 0.8537, 0.9092, 0.6762], ["Al", 0.1616, 0.1884, 0.8786], ["O", 0.3185, 0.3678, 0.7636], ["Si", 0.716, 0.1844, 0.7184], ["Al", 0.7139, 0.7141, 0.6586], ["Si", 0.4398, 0.2104, 0.8949], ["Si", 0.162, 0.6819, 0.9495], ["Al", 0.5864, 0.4783, 0.8909]]}, "definitions": "The barrier for holes is the channel's valence edge less the insulator's, and that for electrons is the insulator's conduction edge less the channel's. By our own rule, the glass's valence edge passes over one filled level for every 20 anions, which in oxides usually puts it 0.2 to 0.7 eV under the highest, and with nitrogen can put it further. Its conduction edge passes over up to as many empty levels that are spread over fewer than ten atoms.", "run_times": ["r²SCAN and HSE06 on the channel's crystal (8 atoms): 8 s on 16 vCPUs (Intel Xeon).", "melt, quench and vibrations of the glass with PET-MAD, 6 runs (123 atoms): 2,632 to 2,763 s each on 4 vCPUs (AMD EPYC).", "r²SCAN relaxation of the glass in the DFT code, 6 runs (123 atoms): 181 to 323 s each on 16 vCPUs (AMD EPYC, Intel Xeon).", "levels of the glass in the DFT code, once with HSE06 and twice with dielectric-dependent PBE0, 6 runs (123 atoms): 155 to 327 s each on 16 vCPUs (AMD EPYC).", "melt and quench of the insulator on the channel with PET-MAD, 10 runs (292 atoms): 1,118 to 3,068 s each on 16 vCPUs (AMD EPYC).", "r²SCAN relaxation of the stack in the DFT code, 10 runs (388 atoms): 164 to 486 s each on 16 vCPUs (AMD EPYC, Intel Xeon)."]}